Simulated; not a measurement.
{"material": "amorphous Ti₇₅Si₁₃W₁₂ oxide", "family": "optical oxide films and glasses", "design": {"base": "Ti", "second": "W", "second_percent": 12, "third": "Si", "third_percent": 13, "fourth": null, "fourth_percent": 0}, "nominal_atomic_percent": {"O": 67.95, "Si": 4.17, "Ti": 24.04, "W": 3.85}, "method": "One cell of this glass, which learned potentials quenched from the melt and DFT then relaxed. One cell's values scatter about the glass's. Springs kept the hot anions from pairing. So fast a quench leaves more disorder than a real glass has, and the composition may really crystallise or unmix. VASP then calculated the cells in r²SCAN+rVV10 at one k-point, without spin. A cell counts as relaxed if no force is over 0.15 eV/Å. A learned potential proposes how the ions follow a strain or a field, and directions in which it slides are pinned. That can leave one cell's modulus a fifth too high. The moduli are Voigt's averages, an upper bound. Neighbours are counted within 1.32 times the cation's usual distance to its three nearest anions, and their means are over the cations. The mean bond length averages each kind of bond's median. The formation energy is from the elements' crystals and molecules, whose runs had their own cutoff and k-meshes, with no correction. The electrons' responses are plain r²SCAN's. The spectrum is of independent electrons on a finer mesh, with the empty bands raised by HSE06's shift. Tauc's line is fitted where α is 30,000 to 200,000 per cm, and no gap is given where it ends well below the cells' lowest transitions. The index is at 633 nm, from ε∞ in a finite field, with that spectrum's dispersion.", "check_against_measurements": {"summary": "Against measurements on dense films and bulk glasses of oxides and oxynitrides, this method's mean error, and its root-mean-square error in a change, were: density 1% low and 5% (45 cases); Young's modulus 18% low and 21% (29 cases); index 1% high and 3% (34 cases); dielectric constant κ 3% low and 37% (76 cases); Tauc gap 13% low and 23% (31 cases, and 1 with no value). Over amorphous materials of all sorts, they were 1% high and 2% for 50 bond lengths, and 1% high and 13% for 53 coordination numbers. No formation energy or thermal conductivity was compared.", "properties": {"density": {"bar": "met", "least_change_taken_as_resolved": "12%"}, "Young's modulus": {"bar": "missed, with an error in a change of 21% (23% among films), against a bar of 11% and 64% for predicting no change", "least_change_taken_as_resolved": "26%"}, "refractive index": {"bar": "missed, with an error in a change of 4.1% among films, against a bar of 3.5% and 19% for predicting no change", "least_change_taken_as_resolved": "7%"}, "dielectric constant κ": {"bar": "missed, with an error in a change of 37% (45% among films), against a bar of 15% and 90% for predicting no change", "least_change_taken_as_resolved": "57%"}, "Tauc gap": {"bar": "missed, with an error in a change of 23%, against a bar of 9% and 39% for predicting no change", "least_change_taken_as_resolved": "26%"}, "mean bond length": {"bar": "missed, with an error in a change of 2.7% among films, against a bar of 2% and 22% for predicting no change", "least_change_taken_as_resolved": "4%"}, "mean coordination number": {"bar": "missed, with an error in a change of 13% (15% among films), against a bar of 10% and 69% for predicting no change", "least_change_taken_as_resolved": "17%"}}}, "atoms_in_the_cell": {"O": 67, "Si": 5, "Ti": 24, "W": 3}, "density_g_per_cm3": 4.095, "youngs_modulus_gpa": 107.564, "mean_coordination": 5.344, "mean_bond_length_angstrom": 1.903, "formation_energy_ev_per_atom": -3.111, "bulk_modulus_gpa": 97.042, "shear_modulus_gpa": 40.891, "failures": [], "structure_from_the_learned_potential": {"cubic_cell_side_angstrom": 10.549, "positions_angstrom": {"O": [[9.121, 4.24, 8.578], [5.001, 1.301, 5.56], [1.257, 0.1, 2.634], [7.281, 8.666, 4.018], [0.556, 3.124, 2.569], [1.91, 7.555, 2.424], [2.082, 10.408, 9.422], [3.459, 3.418, 4.744], [7.823, 0.498, 7.096], [3.551, 9.639, 1.694], [0.761, 2.65, 7.743], [3.316, 1.906, 7.984], [9.185, 1.602, 9.591], [4.845, 8.973, 5.155], [7.352, 1.191, 4.136], [3.815, 5.971, 9.361], [8.904, 0.119, 2.002], [6.62, 10.019, 1.261], [5.586, 0.484, 8.669], [5.884, 3.987, 4.598], [3.269, 2.746, 1.562], [5.175, 4.956, 7.169], [8.727, 6.427, 4.655], [1.068, 1.542, 0.696], [10.286, 6.419, 1.316], [8.932, 4.003, 3.884], [3.358, 6.484, 5.382], [4.024, 1.018, 0.086], [5.797, 6.962, 0.573], [3.6, 9.914, 7.209], [8.306, 7.744, 0.636], [6.797, 6.561, 8.762], [2.206, 3.851, 9.613], [7.106, 5.813, 2.659], [10.423, 3.808, 0.002], [2.174, 1.099, 5.687], [9.987, 1.389, 4.137], [0.493, 6.095, 9.442], [8.761, 2.492, 1.637], [6.853, 1.955, 0.16], [10.176, 7.923, 6.405], [7.911, 9.809, 9.274], [4.569, 8.846, 9.946], [10.354, 10.212, 7.976], [4.958, 7.57, 7.405], [2.348, 9.06, 4.982], [2.099, 7.696, 7.633], [5.113, 7.892, 2.811], [7.109, 2.852, 8.184], [7.684, 8.076, 6.621], [0.405, 5.377, 7.073], [0.598, 5.544, 3.593], [5.967, 6.549, 5.031], [2.044, 5.167, 1.44], [9.214, 9.973, 5.611], [8.83, 2.712, 6.269], [2.842, 4.32, 6.939], [7.679, 5.013, 6.484], [7.9, 5.102, 0.271], [10.264, 9.719, 0.092], [0.689, 3.492, 5.162], [9.458, 7.706, 8.767], [5.739, 2.06, 2.426], [10.253, 8.535, 3.642], [3.663, 0.925, 3.469], [5.509, 4.415, 1.192], [4.922, 3.317, 9.485]], "Si": [[0.01, 4.057, 3.827], [8.159, 3.746, 7.354], [1.081, 6.205, 2.199], [6.562, 5.625, 1.163], [5.812, 8.017, 4.246]], "Ti": [[1.391, 8.953, 3.431], [10.387, 1.327, 2.214], [7.275, 1.234, 1.894], [8.469, 9.466, 0.487], [0.55, 4.158, 8.682], [6.637, 6.587, 7.006], [4.911, 2.411, 4.167], [8.805, 9.306, 7.596], [5.015, 2.759, 0.62], [3.61, 0.131, 5.205], [3.489, 8.013, 6.3], [1.924, 2.802, 6.229], [5.131, 8.825, 1.237], [8.693, 3.165, 10.428], [7.529, 5.12, 4.27], [0.309, 0.411, 9.529], [9.317, 6.416, 10.386], [8.857, 8.163, 4.798], [1.71, 3.515, 0.856], [4.318, 4.92, 5.572], [2.896, 0.763, 1.694], [7.239, 1.092, 8.761], [5.092, 7.223, 9.301], [3.853, 4.379, 8.529]], "W": [[3.715, 0.398, 8.734], [8.655, 1.132, 5.312], [0.437, 7.027, 7.74]]}}, "structure_relaxed_by_dft": {"cubic_cell_side_angstrom": 10.571, "positions_angstrom": {"O": [[9.149, 4.273, 8.586], [5.016, 1.326, 5.599], [1.272, 0.108, 2.64], [7.305, 8.724, 4.07], [0.548, 3.134, 2.569], [1.908, 7.586, 2.456], [2.091, 10.363, 9.512], [3.486, 3.406, 4.692], [7.85, 0.535, 7.121], [3.563, 9.648, 1.656], [0.732, 2.654, 7.76], [3.25, 1.83, 8.039], [9.211, 1.606, 9.617], [4.842, 8.99, 5.176], [7.357, 1.19, 4.153], [3.828, 5.966, 9.372], [8.919, 0.155, 1.984], [6.63, 10.045, 1.261], [5.583, 0.509, 8.644], [5.906, 3.995, 4.626], [3.269, 2.736, 1.551], [5.18, 4.97, 7.181], [8.734, 6.454, 4.668], [1.058, 1.541, 0.692], [10.303, 6.455, 1.331], [8.954, 4.019, 3.903], [3.367, 6.472, 5.422], [4.057, 1.006, 0.087], [5.805, 6.983, 0.57], [3.6, 9.898, 7.232], [8.307, 7.783, 0.616], [6.793, 6.588, 8.783], [2.192, 3.858, 9.622], [7.1, 5.799, 2.66], [10.439, 3.813, 0.0], [2.196, 1.068, 5.708], [10.009, 1.377, 4.139], [0.47, 6.099, 9.457], [8.76, 2.518, 1.623], [6.858, 1.951, 0.142], [10.229, 7.91, 6.383], [7.923, 9.858, 9.295], [4.613, 8.89, 9.928], [10.402, 10.229, 8.005], [4.96, 7.582, 7.414], [2.349, 9.055, 5.013], [2.107, 7.712, 7.689], [5.162, 7.953, 2.812], [7.154, 2.889, 8.26], [7.721, 8.11, 6.663], [0.47, 5.381, 7.093], [0.602, 5.554, 3.607], [5.995, 6.585, 5.037], [2.02, 5.177, 1.434], [9.228, 9.999, 5.648], [8.808, 2.742, 6.27], [2.889, 4.239, 6.923], [7.678, 5.048, 6.508], [7.92, 5.149, 0.257], [10.295, 9.724, 0.106], [0.703, 3.473, 5.164], [9.491, 7.743, 8.772], [5.751, 2.082, 2.408], [10.254, 8.591, 3.638], [3.712, 0.887, 3.49], [5.528, 4.421, 1.13], [4.898, 3.277, 9.471]], "Si": [[0.013, 4.064, 3.843], [8.168, 3.779, 7.372], [1.079, 6.231, 2.214], [6.575, 5.641, 1.151], [5.837, 8.057, 4.265]], "Ti": [[1.381, 8.988, 3.464], [10.412, 1.34, 2.223], [7.29, 1.261, 1.873], [8.491, 9.507, 0.479], [0.538, 4.175, 8.712], [6.645, 6.644, 7.014], [4.939, 2.422, 4.164], [8.838, 9.371, 7.605], [5.001, 2.754, 0.609], [3.679, 0.127, 5.245], [3.445, 8.026, 6.317], [1.896, 2.747, 6.272], [5.167, 8.845, 1.221], [8.701, 3.167, 10.421], [7.544, 5.139, 4.285], [0.337, 0.396, 9.576], [9.339, 6.458, 10.414], [8.89, 8.189, 4.819], [1.699, 3.52, 0.846], [4.316, 4.9, 5.581], [2.918, 0.737, 1.717], [7.231, 1.097, 8.783], [5.092, 7.237, 9.301], [3.877, 4.376, 8.529]], "W": [[3.715, 0.333, 8.789], [8.67, 1.147, 5.324], [0.435, 7.044, 7.758]]}}, "run_times": ["melt and quench on the learned potential PET-MAD-S 1.6 (with VASP's single points, to correct its pressure), 6 runs (99 to 100 atoms): 3,872 to 6,516 s each on 4 vCPUs (AMD EPYC, Intel Xeon).", "r²SCAN+rVV10 relaxation in VASP, 6 runs (99 to 100 atoms): 1,104 to 3,729 s each on 16 vCPUs (AMD EPYC, Intel Xeon).", "r²SCAN response to a field in VASP, 4 runs (100 atoms): 1,326 to 3,107 s each on 16 vCPUs (AMD EPYC, Intel Xeon).", "r²SCAN response to a field in VASP (again, by damped steps, as the Born charges had missed their sum rule), 3 runs (100 atoms): 3,555 to 5,144 s each on 16 vCPUs (AMD EPYC).", "r²SCAN+rVV10 force constants in VASP, 4 runs (100 atoms): 636 to 815 s each on 16 vCPUs (AMD EPYC, Intel Xeon).", "r²SCAN+rVV10 elastic constants in VASP, 6 runs (99 to 100 atoms): 1,139 to 2,116 s each on 16 vCPUs (AMD EPYC, Intel Xeon).", "HSE06 levels in VASP, 4 runs (100 atoms): 197 to 305 s each on 16 vCPUs (AMD EPYC, Intel Xeon).", "r²SCAN optical spectrum in VASP, 4 runs (100 atoms): 639 to 782 s each on 16 vCPUs (AMD EPYC, Intel Xeon)."]}